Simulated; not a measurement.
{"material": "amorphous Ta₅₈Mg₂₄Al₁₀Si₈ oxide", "family": "amorphous high-κ oxides", "design": {"base": "Ta", "second": "Al", "second_percent": 10, "third": "Si", "third_percent": 8, "fourth": "Mg", "fourth_percent": 24, "nitrogen": 0}, "nominal_atomic_percent": {"Al": 3.33, "Mg": 8.0, "O": 66.67, "Si": 2.67, "Ta": 19.33}, "method": "One cell of this glass, which learned potentials quenched from the melt and DFT then relaxed. One cell's values scatter about the glass's. Springs kept the hot anions from pairing. So fast a quench leaves more disorder than a real glass has, and the composition may really crystallise or unmix. VASP then calculated the cells in r²SCAN+rVV10 at one k-point, without spin. A cell counts as relaxed if no force is over 0.15 eV/Å. A learned potential proposes how the ions follow a strain or a field, and directions in which it slides are pinned. That can leave one cell's modulus a fifth too high. The moduli are Voigt's averages, an upper bound. Neighbours are counted within 1.32 times the cation's usual distance to its three nearest anions, and their means are over the cations. The mean bond length averages each kind of bond's median. The formation energy is from the elements' crystals and molecules, whose runs had their own cutoff and k-meshes, with no correction. The electrons' responses are plain r²SCAN's. The spectrum is of independent electrons on a finer mesh, with the empty bands raised by HSE06's shift. Tauc's line is fitted where α is 30,000 to 200,000 per cm, and no gap is given where it ends well below the cells' lowest transitions. The index is at 633 nm, from ε∞ in a finite field, with that spectrum's dispersion.", "check_against_measurements": {"summary": "Against measurements on dense films and bulk glasses of oxides and oxynitrides, this method's mean error, and its root-mean-square error in a change, were: density 1% low and 5% (45 cases); Young's modulus 18% low and 21% (29 cases); index 1% high and 3% (34 cases); dielectric constant κ 3% low and 37% (76 cases); Tauc gap 13% low and 23% (31 cases, and 1 with no value). Over amorphous materials of all sorts, they were 1% high and 2% for 50 bond lengths, and 1% high and 13% for 53 coordination numbers. No formation energy or thermal conductivity was compared.", "properties": {"density": {"bar": "met", "least_change_taken_as_resolved": "12%"}, "Young's modulus": {"bar": "missed, with an error in a change of 21% (23% among films), against a bar of 11% and 64% for predicting no change", "least_change_taken_as_resolved": "26%"}, "refractive index": {"bar": "missed, with an error in a change of 4.1% among films, against a bar of 3.5% and 19% for predicting no change", "least_change_taken_as_resolved": "7%"}, "dielectric constant κ": {"bar": "missed, with an error in a change of 37% (45% among films), against a bar of 15% and 90% for predicting no change", "least_change_taken_as_resolved": "57%"}, "Tauc gap": {"bar": "missed, with an error in a change of 23%, against a bar of 9% and 39% for predicting no change", "least_change_taken_as_resolved": "26%"}, "mean bond length": {"bar": "missed, with an error in a change of 2.7% among films, against a bar of 2% and 22% for predicting no change", "least_change_taken_as_resolved": "4%"}, "mean coordination number": {"bar": "missed, with an error in a change of 13% (15% among films), against a bar of 10% and 69% for predicting no change", "least_change_taken_as_resolved": "17%"}}}, "atoms_in_the_cell": {"Al": 3, "Mg": 8, "O": 66, "Si": 3, "Ta": 19}, "density_g_per_cm3": 5.974, "youngs_modulus_gpa": 92.421, "mean_coordination": 5.303, "mean_bond_length_angstrom": 1.951, "formation_energy_ev_per_atom": -3.034, "static_dielectric_constant": 11.03, "refractive_index": 1.884, "tauc_gap_ev": 5.09, "bulk_modulus_gpa": 74.198, "shear_modulus_gpa": 35.756, "electronic_dielectric_constant": 3.436, "hse06_gap_between_levels_at_gamma_ev": 4.986, "failures": [], "structure_from_the_learned_potential": {"cubic_cell_side_angstrom": 11.098, "positions_angstrom": {"Al": [[9.415, 3.32, 10.471], [3.442, 10.8, 8.088], [7.835, 4.601, 6.696]], "Mg": [[9.03, 2.671, 2.085], [3.169, 10.484, 2.601], [9.78, 9.912, 6.16], [10.298, 2.564, 4.995], [1.677, 6.065, 6.136], [2.838, 7.529, 2.768], [1.765, 0.092, 5.664], [6.292, 4.09, 0.866]], "O": [[3.544, 9.227, 8.796], [10.736, 5.712, 5.068], [4.472, 5.347, 1.011], [5.809, 8.783, 11.017], [4.143, 2.735, 5.463], [2.828, 0.731, 4.007], [5.862, 9.312, 6.056], [6.859, 10.033, 2.813], [8.22, 9.486, 11.042], [5.262, 6.832, 4.805], [3.655, 0.74, 9.596], [0.297, 10.154, 4.962], [9.129, 3.348, 6.528], [3.929, 8.924, 3.781], [8.368, 6.527, 3.805], [7.517, 1.511, 7.521], [6.76, 2.043, 2.939], [8.461, 6.158, 6.337], [9.672, 2.264, 9.018], [10.614, 8.777, 10.895], [8.152, 10.608, 5.315], [2.257, 5.57, 2.385], [0.514, 6.181, 0.035], [1.603, 9.199, 2.587], [0.171, 0.406, 1.45], [7.598, 7.73, 9.196], [5.079, 0.243, 7.546], [3.328, 7.267, 6.92], [8.452, 0.336, 1.611], [4.098, 3.258, 3.095], [10.096, 0.991, 6.969], [1.595, 3.12, 2.648], [1.055, 2.022, 5.39], [4.727, 10.675, 1.391], [9.748, 4.896, 9.712], [9.92, 7.321, 8.743], [3.443, 7.79, 0.96], [3.237, 9.996, 6.266], [6.311, 0.589, 10.894], [9.891, 8.15, 5.181], [6.284, 1.104, 5.091], [8.868, 6.585, 0.456], [1.675, 0.269, 7.742], [4.721, 2.869, 0.532], [8.051, 3.42, 0.44], [9.238, 1.456, 3.787], [4.224, 6.825, 9.476], [0.955, 1.315, 10.021], [2.124, 3.564, 0.123], [7.421, 4.793, 8.371], [1.679, 7.489, 4.635], [0.814, 5.226, 7.708], [7.99, 9.985, 7.946], [10.516, 2.837, 0.665], [1.879, 4.514, 4.843], [11.052, 6.727, 2.748], [9.885, 10.947, 10.067], [10.586, 9.739, 8.059], [1.685, 7.375, 8.984], [10.271, 3.824, 3.319], [10.043, 8.992, 2.271], [6.665, 4.019, 5.512], [2.75, 1.04, 1.194], [6.284, 4.546, 2.984], [6.495, 5.73, 10.78], [6.052, 7.225, 2.008]], "Si": [[9.365, 6.62, 5.119], [3.219, 7.701, 8.538], [8.993, 2.095, 7.545]], "Ta": [[0.623, 4.971, 3.487], [6.492, 6.339, 3.509], [0.24, 6.162, 9.143], [7.658, 0.45, 3.712], [6.59, 10.178, 0.898], [9.894, 10.406, 0.92], [11.095, 0.441, 8.585], [7.976, 5.978, 9.716], [0.384, 8.653, 3.864], [4.429, 1.052, 0.102], [10.442, 7.278, 0.982], [6.668, 10.996, 6.762], [3.235, 4.104, 1.55], [1.13, 1.972, 0.642], [4.895, 7.132, 0.148], [5.712, 2.961, 4.332], [4.234, 8.559, 5.56], [9.028, 9.086, 9.25], [2.558, 2.531, 4.384]]}}, "structure_relaxed_by_dft": {"cubic_cell_side_angstrom": 11.049, "positions_angstrom": {"Al": [[9.366, 3.278, 10.419], [3.415, 10.752, 8.04], [7.794, 4.584, 6.679]], "Mg": [[8.973, 2.675, 2.076], [3.146, 10.451, 2.572], [9.741, 9.889, 6.122], [10.245, 2.551, 4.964], [1.699, 6.038, 6.125], [2.847, 7.503, 2.752], [1.757, 0.1, 5.63], [6.255, 4.082, 0.855]], "O": [[3.528, 9.19, 8.768], [10.709, 5.687, 5.083], [4.442, 5.355, 1.031], [5.793, 8.761, 10.93], [4.138, 2.717, 5.463], [2.811, 0.731, 3.99], [5.825, 9.262, 6.031], [6.849, 9.951, 2.802], [8.205, 9.426, 10.993], [5.189, 6.777, 4.753], [3.626, 0.741, 9.547], [0.288, 10.137, 4.928], [9.087, 3.335, 6.48], [3.921, 8.919, 3.746], [8.343, 6.492, 3.806], [7.459, 1.523, 7.511], [6.71, 2.019, 2.899], [8.426, 6.147, 6.352], [9.651, 2.238, 8.963], [10.586, 8.729, 10.854], [8.105, 10.558, 5.297], [2.238, 5.557, 2.381], [0.52, 6.128, 0.058], [1.595, 9.158, 2.553], [0.178, 0.409, 1.48], [7.556, 7.673, 9.13], [5.029, 0.267, 7.498], [3.301, 7.226, 6.899], [8.398, 0.333, 1.586], [4.08, 3.248, 3.093], [10.02, 0.961, 6.908], [1.586, 3.11, 2.642], [1.038, 2.025, 5.39], [4.726, 10.652, 1.394], [9.717, 4.849, 9.676], [9.88, 7.265, 8.706], [3.426, 7.8, 0.945], [3.201, 9.947, 6.241], [6.299, 0.6, 10.815], [9.864, 8.12, 5.176], [6.265, 1.114, 5.072], [8.825, 6.537, 0.462], [1.67, 0.286, 7.693], [4.692, 2.887, 0.523], [7.999, 3.403, 0.421], [9.208, 1.449, 3.748], [4.205, 6.768, 9.43], [0.952, 1.301, 9.981], [2.093, 3.562, 0.109], [7.392, 4.712, 8.359], [1.712, 7.465, 4.617], [0.847, 5.163, 7.69], [7.929, 9.952, 7.928], [10.456, 2.822, 0.67], [1.906, 4.507, 4.834], [10.996, 6.712, 2.774], [9.859, 10.897, 10.021], [10.536, 9.683, 8.011], [1.664, 7.35, 8.967], [10.211, 3.83, 3.302], [9.996, 8.951, 2.272], [6.639, 4.045, 5.474], [2.753, 1.051, 1.195], [6.267, 4.519, 2.943], [6.457, 5.706, 10.734], [6.044, 7.2, 1.986]], "Si": [[9.331, 6.592, 5.125], [3.199, 7.665, 8.513], [8.941, 2.083, 7.499]], "Ta": [[0.629, 4.961, 3.484], [6.469, 6.306, 3.493], [0.25, 6.099, 9.116], [7.625, 0.44, 3.683], [6.573, 10.14, 0.886], [9.86, 10.356, 0.91], [11.042, 0.448, 8.531], [7.953, 5.933, 9.68], [0.386, 8.62, 3.848], [4.428, 1.064, 0.085], [10.402, 7.237, 0.993], [6.626, 10.95, 6.742], [3.221, 4.081, 1.534], [1.118, 1.957, 0.645], [4.882, 7.117, 0.142], [5.692, 2.952, 4.313], [4.197, 8.511, 5.522], [8.992, 9.026, 9.199], [2.549, 2.536, 4.392]]}}, "run_times": ["melt and quench on the learned potential PET-MAD-S 1.6 (with VASP's single points, to correct its pressure), 6 runs (99 to 102 atoms): 6,257 to 7,816 s each on 4 vCPUs (AMD EPYC).", "r²SCAN+rVV10 relaxation in VASP, 6 runs (99 to 102 atoms): 350 to 1,030 s each on 16 vCPUs (AMD EPYC, Intel Xeon).", "r²SCAN response to a field in VASP, 4 runs (99 to 102 atoms): 1,308 to 3,914 s each on 16 vCPUs (AMD EPYC, Intel Xeon).", "r²SCAN+rVV10 force constants in VASP, 4 runs (99 to 102 atoms): 405 to 720 s each on 16 vCPUs (AMD EPYC, Intel Xeon).", "r²SCAN+rVV10 elastic constants in VASP, 5 runs (99 to 102 atoms): 676 to 1,273 s each on 16 vCPUs (AMD EPYC, Intel Xeon).", "HSE06 levels in VASP, 4 runs (99 to 102 atoms): 160 to 325 s each on 16 vCPUs (AMD EPYC, Intel Xeon).", "r²SCAN optical spectrum in VASP, 4 runs (99 to 102 atoms): 603 to 705 s each on 16 vCPUs (AMD EPYC).", "r²SCAN+rVV10 elastic constants in VASP, with no result: 643 s on 16 vCPUs (Intel Xeon)."]}